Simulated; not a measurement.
{"formula": "Ca5MgTe6", "space_group": "C2/m", "property": "band gap under pressure", "method": {"name": "r²SCAN+rVV10, from cells of slightly less and more volume with the shape and atoms relaxed, at 0 K", "program": "dft", "known_error": "In our tests of r²SCAN on nine mostly stiff crystals without moments, the gap's dE/d ln V was on average 1.0 eV from the measured one and its dE/dP 7 meV per GPa, though a soft crystal's error per GPa can be many times that."}, "notes": ["The slopes leave out spin–orbit coupling, which can change them.", "The remaining notes are on the crystal's structure and ground state.", "The gap in r²SCAN+rVV10 is typically 20 to 30% too narrow, by our tests.", "With spin–orbit coupling a gap in r²SCAN+rVV10 is usually too narrow, so it needn't be nearer the real one than the gap without."], "structure": {"cell": {"a": 7.693, "b": 13.328, "c": 7.691, "beta": 109.49}, "sites": [["Ca", "2a", 0, 0, 0], ["Ca", "4g", 0, 0.3307, 0], ["Ca", "4h", 0, 0.166, 0.5], ["Mg", "2d", 0, 0.5, 0.5], ["Te", "4i", 0.2592, 0, 0.7438], ["Te", "8j", 0.2425, 0.3384, 0.7435]], "relaxed_in": "r²SCAN+rVV10", "starting_structure": "a calculated one from the Alexandria database"}, "values": {"gap_slope_with_pressure_meV_per_GPa": -66.5, "gap_slope_with_log_volume_eV": 2.86, "least_direct_gap_slope_with_log_volume_eV": 1.41, "hydrostatic_bulk_modulus_GPa": 42.9}, "ground_state": {"method": "r²SCAN+rVV10", "program": "dft", "energy_above_hull_meV_per_atom": 21, "band_gap_eV": 1.97, "band_gap_with_spin_orbit_eV": 1.7, "magnetic_order": "none"}, "notes_on_the_results": {"notes": ["With 2% less and more volume (steps of 0.02 in ln V), and the shape and atoms relaxed, the pressure changes by +0.89 and −0.82 GPa, which is a bulk modulus of 42.9 GPa. Each 1% of volume changes a by 0.33%, b by 0.34% and c by 0.33%, and the angles too.", "The r²SCAN+rVV10 gap changes by −59 meV when squeezed and by +56 meV when stretched, so dE/d ln V is 2.86 eV and dE/dP is −66.5 meV per GPa.", "The least direct gap changes by −29 meV when squeezed and by +27 meV when stretched, so its dE/d ln V is 1.41 eV and its dE/dP is −32.8 meV per GPa."]}, "run_times": {"this_property": ["r²SCAN+rVV10 relaxation in a fixed cell, 7 runs (12 atoms, 5×5×5 k-mesh): from 12 s (1 step) to 20 s (3 steps) on 16 vCPUs (AMD EPYC), summing to 1.9 min.", "r²SCAN+rVV10 single point with band energies, 3 runs (12 atoms, 3×3×3 k-mesh, bands at 45 k-points): 10 to 11 s each on 16 vCPUs (AMD EPYC), summing to 32 s.", "Together these used 39 vCPU-minutes."]}}